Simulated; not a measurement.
{"formula": "TiTcCoSn", "space_group": "F-43m", "property": "magnetic ground state among collinear orders", "method": {"name": "r²SCAN", "program": "dft", "known_error": "On insulators without a U in our tests, it told rightly whether a magnet has a net moment or is an antiferromagnet in 124 of 135, missed measured ordered moments by 0.4 μB on average, and gave an order to 9 of 22 that really have none. Its competing phases and elements may have used any of our builds. Put on one zero, their energies agreed within 0.13 meV per atom in nine of ten, but about one magnetic run in fifty ended in another state."}, "notes": ["The moments are spins alone, and a site's is that within a sphere whose radius is about 0.4 of its atom's shortest bond.", "The values with spin–orbit coupling rest on a further run, with no atom moved and the spins started along c. All the others leave it out.", "r²SCAN puts the magnetic metals Cr, Fe and Co too low in energy beside many of their compounds, so one that has been made can seem unstable, most of all where that element is among its competing phases. r²SCAN puts grey tin, the reference for Sn, about 0.1 eV per atom too far below white tin, the metal (against the real difference in Mehl et al., arXiv:2010.07168). So a metal's formation energy can be about 0.1 eV too high for each Sn atom, as our fit to measured intermetallics also finds, with a wide scatter. That changes its energy above the hull only where elemental Sn is a competing phase.", "The ground state's two gaps alone don't show whether spin–orbit coupling has inverted the bands."], "caution": "Some of these results are doubtful; see the notes after them.", "values": {"magnetic_order": "antiferromagnetic", "kind_of_order_is_decided_in_this_method": false, "net_moment_μB_per_formula_unit": 0.0, "site_moments_μB": {"Ti": [0.03, -0.03], "Co": [0.51, -0.51]}, "with_spin_orbit": {"sizes_of_spin_moments_μB": {"Co": 0.51}}, "without_it_on_the_same_k_points": {"sizes_of_spin_moments_μB": {"Co": 0.51}}, "list_of_orders": [{"order": "the ground state's order (spins opposed in half of the Co–Co pairs at 4.37 Å)", "energy_meV_per_magnetic_atom": -2.2}, {"order": "no moments", "energy_meV_per_magnetic_atom": 0}]}, "structure": {"cell": {"a": 6.176}, "sites": [["Ti", "4a", 0, 0, 0], ["Tc", "4c", 0.25, 0.25, 0.25], ["Co", "4d", 0.75, 0.75, 0.75], ["Sn", "4b", 0.5, 0.5, 0.5]], "relaxed_in": "r²SCAN", "starting_structure": "a calculated one from the Open Quantum Materials Database"}, "ground_state": {"method": "r²SCAN", "program": "dft", "energy_above_hull_meV_per_atom": 47}, "notes_on_the_results": {"notes": ["By their coarse meshes of k-points, the list's energies can be several meV off.", "The magnetic order is undecided, since the lowest states are too close to rank with confidence. The values are for one of them. Spins are opposed in half of the Co–Co pairs at 4.37 Å and in all at 6.18 Å. The spins form alternating (111) layers, 3.6 Å apart. Only some starts reach its moments, and DFT often gives such a metal moments that the real one lacks, so this one's may not be real.", "This is the lowest state found from six collinear starts. The list's distances and energies, per Co, are from rougher runs with fewer k-points, on the structure relaxed from parallel spins. With the full k-points, and relaxed only where that promised a gain, this state lies 2.3 meV per Co below the state without moments. Relaxing this order promised next to no gain, so its structure is the one to which the parallel start relaxed.", "Calculated moments can open a gap as narrow as this crystal's in one that is really a metal, as r²SCAN's do in TaSe₂, though a real gap may also be wider."]}}